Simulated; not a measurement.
{"formula": "CaPb2As2O6", "space_group": "C2/m", "property": "refractive index and optical absorption", "method": {"name": "r²SCAN by independent particles, moved to HSE06's gap, without excitons, local fields, phonons or spin–orbit coupling", "program": "dft", "known_error": "In our tests on 54 crystals with direct gaps over 1.2 eV, it missed the refractive index measured below the gap by 3% on average, while Abbe numbers were about a quarter too high, and absorption near the edge was often only half the measured."}, "notes": ["Local fields, which are strong in a molecule or a molecular ion, would lower the index most along its bonds, and can halve the birefringence. If p, d or f levels of Pb form a band edge, spin–orbit coupling mixes them, which can brighten a weak or forbidden transition, though not one that parity forbids, and can shrink the spread between polarisations.", "The onsets share the error of HSE06's gap. In our tests on 56 compounds of Tl, Pb or Bi, HSE06 without spin–orbit coupling missed the measured gap by 0.5 eV on average, and was usually too wide.", "Coordinates of k are in the reciprocal axes of the conventional cell.", "The remaining notes are on the crystal's structure and ground state.", "The gap in r²SCAN is typically 20 to 30% too narrow, by our tests.", "With spin–orbit coupling a gap in r²SCAN is usually too narrow, so it needn't be nearer the real one than the gap without."], "caution": "Some of these results are doubtful; see the notes after them.", "values": {"refractive_index_at_long_wavelengths": 2.23, "electronic_permittivity": 4.97, "refractive_index_at_589_nm": 2.34, "refractive_index_at_589_nm_by_polarisation": {"along b": 2.24, "nearly perpendicular to the bc plane": 2.32, "at 3° from c": 2.47}, "birefringence_at_long_wavelengths": 0.168, "birefringence_at_589_nm": 0.22, "abbe_number": 13, "onset_of_direct_absorption_at_1_per_μm_eV": 3.05, "onset_above_band_gap_eV": 0.18, "onset_of_direct_absorption_at_10_per_μm_eV": 3.78, "direct_absorption_at_589_nm_per_μm": 0, "efficiency_of_an_ideal_solar_cell_0.5_μm_thick_by_direct_absorption_percent": 4.1}, "structure": {"cell": {"a": 10.545, "b": 5.602, "c": 7.822, "beta": 129.24}, "sites": [["Ca", "2a", 0, 0, 0], ["Pb", "4i", 0.3997, 0, 0.5924], ["As", "4i", 0.2646, 0, 0.8667], ["O", "4i", 0.0646, 0, 0.7612], ["O", "8j", 0.2124, 0.2662, 0.2707]], "relaxed_in": "r²SCAN", "starting_structure": "a calculated one from the Alexandria database"}, "ground_state": {"method": "r²SCAN", "program": "dft", "energy_above_hull_meV_per_atom": 30, "magnetic_order": "none"}, "notes_on_the_results": {"notes": ["Every transition is moved up by 0.51 eV, which makes the least direct gap 2.90 eV, as in HSE06. The band gap in HSE06 is 2.86 eV, and without phonons nothing is absorbed between the two.", "The transition across r²SCAN's least direct gap, at a point near k = (0.78, 0, −0.36), is weak: its Kane energy 2|p|²/m is 0.29 eV, as a mean over polarisations. The first transition at that point whose mean Kane energy is 1 eV or more lies 0.42 eV higher.", "Some polarisation reaches 1 per μm at 2.93 eV, and at 3.59 eV all of them do, a spread of 0.66 eV. The first polarisation lies at 23° from c and the last along b, 90° apart.", "Up to 10 eV, the mean ε₂, smoothed by 0.1 eV, has peaks of 5.0 at 4.5 eV, 6.6 at 5.3 eV and 4.4 at 8.8 eV.", "Sunlight (AM1.5G) offers 2.7 mA/cm² above the band gap of 2.86 eV, of which a film 500 nm thick on a mirror, with no reflection at its front, absorbs 1.7. With only the radiative loss of a perfect absorber with that gap, a film's efficiency would be 4.1%.", "Spin–orbit coupling, which is left out, narrows the least direct gap by 0.29 eV, and may move the onsets by as much. The Abbe number would be lower, with the edge so near to blue light."]}, "run_times": {"this_property": ["HSE06 single point with band energies (11 atoms, 48 k-points, bands at 5 k-points): 29 s on 16 vCPUs (AMD EPYC).", "r²SCAN single point with independent-particle optics (11 atoms, 100 k-points, 94 bands, k·p interpolation between the k-points): 60 s on 4 vCPUs (Intel Xeon).", "r²SCAN single point with independent-particle optics (11 atoms, 100 k-points, 1 k-point for the optics, 22 empty bands): 32 s on 4 vCPUs (Intel Xeon).", "Together these used 14 vCPU-minutes."]}}